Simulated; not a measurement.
{"formula": "AgGaS2", "space_group": "I-42d", "property": "point defect", "of": {"defect": "Co on Ga's site"}, "method": {"name": "r²SCAN supercell at one k-point, searched from several starting structures in PBEsol, corrected for its size, and set against HSE06's band edges", "program": "VASP 6.6.1, with our DFT code for the band edges and the permittivity, and pydefect 0.10.1 for the correction", "known_error": "Twenty-nine levels of Ti to Cu, nearly all in tetrahedral semiconductors, were 0.2 eV from measured ones on average, but both in gaps of over 3.5 eV were 0.8 too high; formation energies were 0.5 eV off for Schottky and Frenkel pairs, nearly all in halides, and a like calculation of neutral oxygen vacancies was 0.8 eV off."}, "notes": ["Charges from +2 to −2 were calculated, in a supercell of 48 atoms whose images lie 10.5 Å apart. There, at one mean-value k-point, away from Γ, VASP relaxed 22 defect structures with PBEsol, and then, with r²SCAN, the best at each charge that the defect held. A relaxation stops, often at its first step in the second functional, once it is predicted to gain under 4 meV more in the first or 8 meV in the second, and that gain is counted. One that runs out of steps may have up to 50 meV left. The size correction (after Kumagai and Oba) uses a static permittivity of 9.0 to 9.1 by axis.", "Where Co has a partly filled d or f shell, its levels are less sure, since r²SCAN misplaces such a shell.", "The remaining notes are on the crystal's structure and ground state.", "r²SCAN puts Cu's and Ag's filled d levels too high, so such a compound's gap is typically 0.6 to 1.1 eV too narrow, and can close."], "caution": "Some of these results are doubtful; see the notes after them.", "structure": {"cell": {"a": 5.756, "c": 10.391}, "sites": [["Ag", "4a", 0, 0, 0], ["Ga", "4b", 0, 0, 0.5], ["S", "8d", 0.2893, 0.25, 0.125]], "relaxed_in": "r²SCAN", "starting_structure": "a measured one from the Crystallography Open Database"}, "values": {"host_band_gap_eV": 2.25, "stable_charges": [0, -1], "transition_levels": [{"charges": "0/-1", "above_valence_band_eV": 0.89, "below_conduction_band_eV": 1.36}], "formation_energy_with_fermi_level_at_valence_band_top_eV": {"+2": 0.77, "+1": 0.9, "0": 0.67, "-1": 1.56, "-2": 4.46}, "formation_energy_with_fermi_level_in_mid_gap_eV": 0.43, "growth_for_these_energies": {"favours_the_defect": "most", "chemical_potentials_from_elements_at_0_K_eV": {"Co": -0.55, "Ga": -1.47}, "in_equilibrium_with": ["solid AgCoS₂ from OQMD"]}, "unpaired_electrons": {"0": 4, "-1": 3}, "capture_of_a_carrier": {"charge_before": 0, "captures": "electron", "zero_phonon_line_eV": 1.36, "relaxation_energy_eV": 0.16, "mean_phonon_energy_meV": null, "huang_rhys_factor": null, "classical_barrier_to_nonradiative_capture_eV": null, "emission_peak_if_radiative_eV": 1.2, "emission_width_at_300_K_eV": 0.21}}, "ground_state": {"method": "r²SCAN", "program": "our DFT code", "energy_above_hull_meV_per_atom": 0, "magnetic_order": "none"}, "notes_on_the_results": {"notes": ["Aligned by the mean electrostatic potential, HSE06's valence-band top lies 0.49 eV below r²SCAN's, and its conduction-band bottom 0.22 eV above r²SCAN's, whose gap is 1.54 eV with the supercell's settings. Unless it is said below, a deep level stays put while those edges move, so its depth changes by that edge's shift.", "No positive state was found to be stable in the gap (though the crossing (+2/0) lies only 0.05 eV inside the valence band).", "At a charge of 0, with four unpaired electrons and 70% of the atoms' spin on one Co, it has 4 S at 2.23 Å, where Ga had 4 S at 2.29 Å. At a charge of −1, with three unpaired electrons and 86% of the atoms' spin on one Co, it has 4 S at 2.26 Å, where Ga had 4 S at 2.29 Å.", "At a charge of 0 the defect can capture an electron from the conduction-band bottom, which frees 1.36 eV. The atoms then move, by 1.1 amu^½ Å in mass-weighted distance, and give 0.16 eV to phonons, so the emission peaks at 1.20 eV. Of that relaxation, 0.09 eV is the correction for the cell's size, mostly for the ions' polarisation beyond it. The motion and its forces are only those within the cell. They relax too little within the cell for the phonons' energy to be told from noise, but by a classical estimate the band is 0.21 eV wide at half its height at 300 K. As it came, that energy is 38 meV, for a Huang–Rhys factor of 4.2, which is only for information. The two states' parabolas cross 2.3 eV up, which is the classical barrier to capture without light. Any error in HSE06's gap passes into these energies. This isn't the light of a transition within Co's own d or f shells, which wasn't calculated. With so little relaxation the barrier can't be told from noise either. In our tests in GaN, this method's emission peaks were 0.15 to 0.9 eV too low.", "With the Fermi level less than 0.69 eV below the conduction-band bottom its energy is below zero, so it would form until it had pushed the Fermi level back.", "At a charge of +1, where it isn't stable, the last carriers may be the band's own, which only so small a cell holds near the defect. An electron that might trap itself beside it wasn't sought. Only the nearest neighbours are listed, so longer bonds may be left out."]}, "run_times": {"this_property": ["Our DFT code, r²SCAN single point (8 atoms, 75 k-points): 6 s on 4 vCPUs (AMD EPYC).", "Our DFT code, HSE06 single point with band energies (8 atoms, 75 k-points, bands at 1 k-point): 32 s on 16 vCPUs (AMD EPYC).", "Our DFT code, r²SCAN single point with band energies (8 atoms, 5×5×5 k-mesh, bands at 4 k-points): 8 s on 4 vCPUs (AMD EPYC).", "Our DFT code, r²SCAN DFPT Γ-point phonons, permittivity and Born charges with their ground state (8 atoms, 5×5×5 k-mesh, further k-points of its own for the field's response): 34 s on 16 vCPUs (AMD EPYC).", "pydefect, finite-size charge corrections, 28 runs: 2 to 3 s each on 4 vCPUs, summing to 60 s.", "Its runs, timed or not, include those on the perfect crystal, and any on an element, but not those behind its hull of competing phases."]}}